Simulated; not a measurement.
{"material": "5 layers of WS₂, stacked as AbA BcB CbC AcA CbC", "series": ["5 layers of WS₂: the stacking changes"], "method": "Plane-wave PAW DFT in VASP, with static nuclei and a dipole correction, for a free-standing stack. It's relaxed in r²SCAN+rVV10 at 380 eV and 12×12 k-points, and again in each of rev-vdW-DF2, optB86b-vdW and LDA, on that method's own lattice. The lattice is the lone layer's. HSE06-D3(BJ) gives single points on the r²SCAN+rVV10 structures, at 350 eV and 6×6 k-points. Levels are generalised Kohn–Sham ones, on the mesh and the lines of symmetry, or for HSE06 on its mesh and at the main method's edges and valleys. Spin–orbit coupling is left out unless it's named, and starts with spin were tried in r²SCAN+rVV10. Each layer's type of structure is assumed, and it may never have been made in that form. The stacking is chosen, and keeps its threefold symmetry. It needn't be the lowest. The FFT grids are set by hand, so that compared runs share them, and VASP warns wherever one is under its accurate size.", "definitions": "A stacking's letters are its planes' sites from the bottom, with capitals for the anions and a space between layers. Two layers are parallel if the sites run the same way from the first plane of each to its second. The binding energy is against the layers alone on the same lattice, per area of one interface, and a spacing is between the facing planes of atoms. The potential's step is the electrostatic potential in the vacuum above less that below, and so is positive where the dipole points up. An electron's vacuum level is that much higher below than above. The polarisation is the dipole per area, which is ε₀ times the step. The moved electrons are those that cross the middle of a gap as the layers are put together.", "known_errors": ["Against measurements, r²SCAN+rVV10's mean absolute error, as a share of their mean, is 16% for the steps of BN's and four dichalcogenides' parallel stacks of 2 to 6 layers (chiefly Wang et al., arXiv:2108.07659, and Cao et al., arXiv:2407.20303; 14 values, mostly too low; 18% in changes between like cases, with 13 of 16 the right way; mark met); 0.3% for hexagonal layers' lattice constants, against their bulk crystals' (11 values, mostly too high; 2.2% in changes between like cases, with 53 of 53 the right way; mark met); 1.6% for the distances between layers' middles, against their bulk crystals' (13 values, mostly too high; 3.4% in changes between like cases, with 67 of 67 the right way; mark met). The marks are our own, and were set beforehand.", "r²SCAN+rVV10's steps are 10% off measured ones in bilayers and 20% in thicker stacks, for BN and dichalcogenides. It puts MoS₂'s above those of WS₂, MoSe₂ and WSe₂, where the one study of all four puts it lowest.", "The LDA has no long-range dispersion. Its binding energies in an early sample of bilayers differ from r²SCAN+rVV10's by 34% (144 cases, mostly below, and 50% at worst).", "Band edges and gaps weren't checked against measurements. These methods' gaps, HSE06's included, are usually under a free layer's quasiparticle gap."], "layers": [{"layer": "WS₂", "structure": "trigonal prismatic (H)", "r²SCAN+rVV10": {"own_lattice_constant_A": 3.173, "strain_percent": 0.0, "size_of_its_own_step_V": 0.0}}], "each_layer_against_the_one_below": ["parallel", "antiparallel", "parallel", "parallel"], "lattice_constant_A": {"r²SCAN+rVV10": 3.173, "rev-vdW-DF2": 3.17, "optB86b-vdW": 3.168, "LDA": 3.131}, "binding_energy_meV_per_A2": {"r²SCAN+rVV10": 22.42, "LDA": 12.24}, "spacings_from_the_bottom_A": {"r²SCAN+rVV10": [3.129, 3.127, 3.12, 3.129], "rev-vdW-DF2": [3.051, 3.055, 3.05, 3.051], "optB86b-vdW": [3.067, 3.074, 3.066, 3.068], "LDA": [2.938, 2.944, 2.945, 2.94]}, "potential's_step_mV": {"r²SCAN+rVV10": -53.0, "rev-vdW-DF2": -61.0, "optB86b-vdW": -57.3, "LDA": -80.7, "HSE06-D3(BJ)": -47.4}, "methods_agree_on_its_sign": "yes", "polarisation_pC_per_m": {"r²SCAN+rVV10": -0.469, "rev-vdW-DF2": -0.54, "optB86b-vdW": -0.507, "LDA": -0.715, "HSE06-D3(BJ)": -0.42}, "rise_of_the_mean_potential_at_the_atoms_from_each_layer_to_the_next_mV": {"r²SCAN+rVV10": [-46.8, 0.3, 54.8, -60.6], "rev-vdW-DF2": [-52.4, 0.1, 60.8, -68.5], "rev-vdW-DF2 with spin–orbit coupling": [-51.9, 0.1, 60.2, -68.0], "optB86b-vdW": [-49.7, 0.1, 57.2, -63.9], "LDA": [-66.5, -0.2, 77.7, -90.2], "HSE06": [-42.0, 0.2, 49.2, -54.3]}, "electrons_moved_up_across_each_gap_1e12_per_cm2": {"r²SCAN+rVV10": [1.65, 0.0, -1.72, 1.74]}, "gap_eV": {"r²SCAN+rVV10": 1.251, "rev-vdW-DF2": 1.076, "rev-vdW-DF2 with spin–orbit coupling": 0.974, "optB86b-vdW": 1.107, "LDA": 0.952, "HSE06": 1.689}, "valence_and_conduction_edges_against_the_vacuum_above_eV": {"r²SCAN+rVV10": [-5.34, -4.089], "rev-vdW-DF2": [-5.38, -4.304], "rev-vdW-DF2 with spin–orbit coupling": [-5.374, -4.4], "optB86b-vdW": [-5.349, -4.241], "LDA": [-5.305, -4.353], "HSE06": [-5.541, -3.852]}, "their_places": {"r²SCAN+rVV10": ["Γ, with 6%, 28%, 39%, 22% and 5% on the layers from the bottom", "0.53 of the way from Γ to K, with 9%, 23%, 31%, 29% and 8% on the layers from the bottom"], "rev-vdW-DF2 with spin–orbit coupling": ["Γ, with 6%, 29%, 39%, 22% and 5% on the layers from the bottom", "0.53 of the way from Γ to K, with 1%, 6%, 30%, 47% and 16% on the layers from the bottom"], "HSE06": ["Γ, with 6%, 28%, 38%, 23% and 5% on the layers from the bottom", "K, with 0%, 0%, 0%, 100% and 0% on the layers from the bottom"]}, "r²SCAN+rVV10_structure": {"cell_A": [[2.7482, -1.5867, 0.0], [2.7482, 1.5867, 0.0], [0.0, 0.0, 43.0]], "fractional_positions": {"S": "0.0000 0.0000 0.1726; 0.0000 0.0000 0.2454; 0.3333 0.3333 0.3182; 0.3333 0.3333 0.3910; 0.6667 0.6667 0.4637; 0.6667 0.6667 0.5365; 0.0000 0.0000 0.6090; 0.0000 0.0000 0.6818; 0.6667 0.6667 0.7546; 0.6667 0.6667 0.8273", "W": "0.3333 0.3333 0.2090; 0.6667 0.6667 0.3545; 0.3333 0.3333 0.5001; 0.6667 0.6667 0.6454; 0.3333 0.3333 0.7910"}}, "run_times": ["r²SCAN+rVV10 relaxation in VASP, 3 runs (3 atoms): 62 to 98 s each on 8 vCPUs (AMD EPYC).", "r²SCAN+rVV10 relaxation in VASP (15 atoms): 2,198 s on 16 vCPUs (Intel Xeon).", "r²SCAN+rVV10 single point and bands in VASP (15 atoms): 459 s on 32 vCPUs (AMD EPYC).", "rev-vdW-DF2 relaxation in VASP, 3 runs (3 to 15 atoms): 80 to 329 s each on 8 vCPUs (AMD EPYC).", "rev-vdW-DF2 single point and bands in VASP (15 atoms): 323 s on 16 vCPUs (AMD EPYC).", "rev-vdW-DF2 single point and bands with spin–orbit coupling in VASP (15 atoms): 857 s on 32 vCPUs (AMD EPYC).", "optB86b-vdW relaxation in VASP, 3 runs (3 to 15 atoms): 68 to 480 s each on 8 vCPUs (AMD EPYC).", "optB86b-vdW single point and bands in VASP (15 atoms): 215 s on 16 vCPUs (AMD EPYC).", "LDA relaxation in VASP, 3 runs (3 to 15 atoms): 35 to 569 s each on 8 vCPUs (AMD EPYC).", "LDA single point and bands in VASP (15 atoms): 235 s on 16 vCPUs (AMD EPYC).", "r²SCAN+rVV10 single points with spin in VASP (15 atoms): 1,311 s on 16 vCPUs (AMD EPYC).", "r²SCAN+rVV10 single points of the layers, together and alone, in VASP (15 atoms): 1,131 s on 16 vCPUs (AMD EPYC).", "HSE06-D3(BJ) single point in VASP (15 atoms): 1,174 s on 32 vCPUs (AMD EPYC)."]}